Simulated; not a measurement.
{"formula": "KCu2NbS4", "space_group": "Ama2", "property": "spin–orbit splittings at the band edges", "method": {"name": "r²SCAN with spin–orbit coupling", "program": "dft", "known_error": "In our tests on 11 semiconductors with no atom heavier than tellurium, r²SCAN's split-off energies were typically 5% under the measured ones (in Carrier and Wei, arXiv:cond-mat/0403409), while its gaps are usually too narrow, and its spin splittings have had only one test against measurement (Sakano et al., arXiv:1205.3005)."}, "notes": ["The bands, and so the gap, were made self-consistent with spin–orbit coupling, with no atom moved.", "Coordinates of k are in the reciprocal axes of the conventional cell.", "The remaining notes are on the crystal's structure and ground state.", "r²SCAN puts Cu's and Ag's filled d levels too high, so such a compound's gap is typically 0.6 to 1.1 eV too narrow, and can close."], "values": {"r²SCAN_gap_without_the_coupling_eV": 1.94, "r²SCAN_gap_with_the_coupling_eV": 1.94, "valence_top_at": "zone-boundary point k = (0, 1, 0)", "conduction_bottom_at": "near k = (0, 0.04, 0.46)", "valence_spin_splitting_meV": 0, "valence_spin_splitting_coefficient_α_eV_Å": "under 0.05", "conduction_spin_splitting_meV": 0}, "structure": {"cell": {"a": 7.448, "b": 18.413, "c": 5.502}, "sites": [["K", "4b", 0.25, 0.1787, 0], ["Cu", "4a", 0, 0, 0.272], ["Cu", "4b", 0.25, 0.3957, 0.2525], ["Nb", "4b", 0.25, 0.3887, 0.7524], ["S", "4b", 0.25, 0.2917, 0.4938], ["S", "4b", 0.25, 0.494, 0.5174], ["S", "8c", -0.0007, 0.1053, 0.4992]], "relaxed_in": "r²SCAN", "starting_structure": "a calculated one from the Materials Project"}, "ground_state": {"method": "r²SCAN", "program": "dft", "energy_above_hull_meV_per_atom": 0, "magnetic_order": "none"}, "notes_on_the_results": {"notes": ["Without the coupling, neither edge is a threefold level that lies clear of the other bands, so no split-off energy is given.", "Spins at the valence edge: the band's two branches lie within 1 meV of each other. Near the zone-boundary point k = (0, 1, 0) they have no splitting that is linear in k, or one with a coefficient under 0.05 eV Å.", "Spins at the conduction edge: the band's two branches lie within 1 meV of each other. The edge lies 0.163 Å⁻¹ from the zone-boundary point k = (0, 0.5, 0.5), where time reversal makes them meet, and 5.4 meV lower than the band there. That is more than the splitting, so the edge has been moved by something else, and no linear coefficient describes it. Close to that point the band's branches part by 2αk, with α of 0.08 eV Å along [1 0 0] and next to nothing across it, which doesn't count as the edge's."]}, "run_times": {"this_property": ["r²SCAN+SOC single point with band energies (16 atoms, 24 k-points, with a search for the band edges over many further k-points): 75 s on 16 vCPUs (AMD EPYC)."]}}